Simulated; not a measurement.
{"formula": "Pb5SnBr12", "space_group": "C2/m", "property": "Mössbauer parameters", "of": {"nucleus": "119Sn"}, "method": {"name": "r²SCAN+rVV10", "program": "dft", "known_error": "In our tests its isomer shifts missed 27 measured ones by 0.12 mm/s on average, and its splittings were typically a quarter off, and too large for tin(II)."}, "notes": ["The parameters are for atoms at rest. Velocities are for the γ ray of 23.87 keV. The splitting has the sign of eQVzz, for the excited level's tabulated quadrupole moment Q of −132 mb (Stone, IAEA, INDC(NDS)-0833, 2021).", "The isomer shift is against CaSnO₃ or SnO₂, from the density at the nucleus by a straight line that is fitted to the measured shifts of 27 sites. How well it ranks similar crystals hasn't been tested.", "Spin–orbit coupling is left out, which can move the gradients at and beside Pb and Sn. In our tests it moved some heavy elements' by next to nothing, and Bi's in Bi₂Se₃ by over half.", "The remaining notes are on the crystal's structure and ground state.", "Without spin–orbit coupling, the gap in r²SCAN+rVV10 of a halide of Tl or Pb is typically about 10% too narrow.", "With spin–orbit coupling a gap in r²SCAN+rVV10 is usually too narrow, so it needn't be nearer the real one than the gap without."], "values": {"sites": {"Sn": {"isomer_shift_mm_per_s": 4.27, "quadrupole_splitting_mm_per_s": -0.19, "Vzz_1e21_V_per_m2": 2.28, "asymmetry": 0.0, "Vzz_axis": "at 57° to its shortest bond (to Br)"}}}, "structure": {"cell": {"a": 7.614, "b": 13.187, "c": 12.764, "beta": 101.47}, "sites": [["Pb", "2a", 0, 0, 0], ["Pb", "4g", 0, 0.3332, 0], ["Pb", "4h", 0, 0.1667, 0.5], ["Sn", "2d", 0, 0.5, 0.5], ["Br", "4i", 0.2151, 0, 0.632], ["Br", "4i", 0.378, 0, 0.1333], ["Br", "8j", 0.2084, 0.3356, 0.632], ["Br", "8j", 0.1221, 0.1666, 0.8659]], "relaxed_in": "r²SCAN+rVV10", "starting_structure": "a calculated one from the Alexandria database"}, "ground_state": {"method": "r²SCAN+rVV10", "program": "dft", "energy_above_hull_meV_per_atom": 42, "magnetic_order": "none"}, "notes_on_the_results": {"notes": ["By Löwdin's projections, Sn's valence shell holds 1.98 s and 1.43 p electrons, of which the p orbital along the axis of Vzz holds 0.45 electrons, and the two across it 0.49 each on average. These counts move charge from anions to cations, so they compare only between sites with like neighbours, and to about 0.03 electron. In our tests an imbalance of under 0.2 electron followed the gradient poorly. In a few test crystals an s electron was worth about +3.6 mm/s of shift, and a p electron −0.4."]}, "run_times": {"this_property": ["r²SCAN+rVV10 single point with electric field gradients (18 atoms, 63 k-points): 23 s on 16 vCPUs (Intel Xeon).", "r²SCAN+rVV10 single point (18 atoms, 63 k-points): 24 s on 16 vCPUs (Intel Xeon).", "Together these used 13 vCPU-minutes."]}}